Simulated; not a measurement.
{"formula": "SrSnS3", "space_group": "Cmcm", "property": "refractive index and optical absorption", "method": {"name": "r²SCAN by independent particles, moved to HSE06's gap, without excitons, local fields, phonons or spin–orbit coupling", "program": "dft", "known_error": "In our tests on 54 crystals with direct gaps over 1.2 eV, it missed the refractive index measured below the gap by 3% on average, while Abbe numbers were about a quarter too high, and absorption near the edge was often only half the measured."}, "notes": ["The onsets share the error of HSE06's gap. In our tests on 150 semiconductors to which it gave 1 to 4 eV, HSE06 missed the measured gap by 0.3 eV on average, and was up to about 1 eV too narrow in ionic ones."], "caution": "Some of these results are doubtful; see the notes after them.", "values": {"refractive_index_at_long_wavelengths": 2.67, "electronic_permittivity": 7.15, "refractive_index_at_589_nm": 2.92, "refractive_index_at_589_nm_by_polarisation": {"along a": 2.91, "along b": 2.95, "along c": 2.91}, "birefringence_at_long_wavelengths": 0.014, "birefringence_at_589_nm": 0.039, "abbe_number": null, "onset_of_direct_absorption_at_1_per_μm_eV": 1.42, "onset_above_band_gap_eV": 0.34, "onset_of_direct_absorption_at_10_per_μm_eV": 2.52, "direct_absorption_at_589_nm_per_μm": 3.9, "efficiency_of_an_ideal_solar_cell_0.5_μm_thick_by_direct_absorption_percent": 24.3}, "structure": {"cell": {"a": 3.822, "b": 12.691, "c": 9.529}, "sites": [["Sr", "4c", 0, 0.2521, 0.25], ["Sn", "4a", 0, 0, 0], ["S", "4c", 0, 0.9288, 0.25], ["S", "8f", 0, 0.364, 0.5445]], "relaxed_in": "r²SCAN", "starting_structure": "a calculated one from the Alexandria database"}, "ground_state": {"method": "r²SCAN", "program": "dft", "energy_above_hull_meV_per_atom": 58, "magnetic_order": "none"}, "notes_on_the_results": {"notes": ["Every transition is moved up by 0.48 eV, which makes the least direct gap 1.08 eV, as in HSE06. That is also its band gap.", "The transition across r²SCAN's least direct gap, at Γ, is weak: its Kane energy 2|p|²/m is 0.40 eV, as a mean over polarisations (1.2 along a, 0.00 along b and 0.00 along c). The first transition at that point whose mean Kane energy is 1 eV or more lies 0.61 eV higher.", "Direct absorption that is under 1 per μm, but can still matter in a thick piece, begins at the least direct gap of 1.08 eV.", "Some polarisation reaches 1 per μm at 1.14 eV, and at 1.68 eV all of them do, a spread of 0.54 eV. By axis, it is first reached at 1.14 eV along a, 1.68 eV along b and 1.39 eV along c.", "Up to 8 eV, the mean ε₂, smoothed by 0.1 eV, has peaks of 4.7 at 3.6 eV and 12 at 6.3 eV.", "Light of 589 nm lies above the direct gap, so the index there is the real part of a complex one, which we haven't tested and which can change fast with the wavelength. The mean index rises by 0.2217 from 656 to 486 nm, for an Abbe number of 8.7, which doesn't count, since the crystal absorbs at or near those wavelengths.", "Sunlight (AM1.5G) offers 44.5 mA/cm² above the band gap of 1.08 eV, of which a film 500 nm thick on a mirror, with no reflection at its front, absorbs 33.7. With only the radiative loss of a perfect absorber with that gap, a film's efficiency would be 24.3%.", "The remaining notes are on the crystal's structure and ground state.", "Another structure of this formula, one from the Materials Project in space group Pnma, lies 54 meV per atom below the crystal.", "At its size, the gap in r²SCAN is typically 20 to 40% too narrow, by our tests, and can be under half the real one."]}, "run_times": {"this_property": ["HSE06 single point with band energies (10 atoms, 96 k-points, bands at 1 k-point): 20 s on 16 vCPUs (AMD EPYC).", "r²SCAN single point with independent-particle optics (10 atoms, 144 k-points, 96 bands, k·p interpolation between the k-points): 58 s on 4 vCPUs (AMD EPYC).", "r²SCAN single point with independent-particle optics (10 atoms, 144 k-points, 1 k-point for the optics, 26 empty bands): 14 s on 4 vCPUs (AMD EPYC).", "Together these used 10 vCPU-minutes."]}}